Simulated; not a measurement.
{"formula": "KNa2BiBr6", "space_group": "R3", "property": "effective masses", "method": {"name": "r²SCAN+rVV10 without spin–orbit coupling or phonons, as the bare bands' conductivity masses, averaged over each edge's carriers at 300 K", "program": "The DFT code and BoltzTraP2 26.3.1"}, "notes": ["A carrier's mass is the harmonic mean over directions.", "The distance to the next band is the least at one k-point, among the states within 0.1 eV of the edge.", "Spin–orbit coupling on its heavy atoms can change the masses markedly.", "Coordinates of k are in the reciprocal axes of the conventional cell.", "The remaining notes are on the crystal's structure and ground state.", "Without spin–orbit coupling, the gap in r²SCAN+rVV10 of a compound of Pb, Bi or Po can be far wider than the real one, as it is in PbTe and Bi₂Te₃.", "With spin–orbit coupling a gap in r²SCAN+rVV10 is usually too narrow, so it needn't be nearer the real one than the gap without."], "caution": "Some of these results are doubtful; see the notes after them.", "structure": {"cell": {"a": 7.488, "c": 20.252}, "sites": [["K", "3a", 0, 0, 0], ["Na", "3a", 0, 0, 0.1962], ["Na", "3a", 0, 0, 0.7116], ["Bi", "3a", 0, 0, 0.5185], ["Br", "9b", 0.0064, 0.3456, 0.7789], ["Br", "9b", 0.0685, 0.717, 0.2751]], "relaxed_in": "r²SCAN+rVV10", "starting_structure": "a calculated one from the Alexandria database"}, "values": {"electron_mass_mₑ": 2.5, "electron_masses_by_direction_mₑ": {"in the ab plane": 1.9, "along c": 6.3}, "electron_density_of_states_mass_mₑ": 2.7, "effective_density_of_conduction_states_at_300_K_per_cm3": 1.1e+20, "conduction_bottom_at": "zone-boundary point k = (0, 0, 1.5)", "distance_to_the_next_conduction_band_eV": 0.09, "hole_mass_mₑ": 5.6, "hole_masses_by_direction_mₑ": {"in the ab plane": 5.6, "along c": 5.6}, "hole_density_of_states_mass_mₑ": 10, "effective_density_of_valence_states_at_300_K_per_cm3": 8.2e+20, "valence_top_at": "near k = (0.33, −0.25, 0.13)", "distance_to_the_next_valence_band_eV": 0.29}, "ground_state": {"method": "r²SCAN+rVV10", "program": "dft", "energy_above_hull_meV_per_atom": 27, "magnetic_order": "none"}, "notes_on_the_results": {"on_the_method": {"known_error": "We have no test on bands as narrow as its holes', whose masses depend strongly on the functional, and whose real carriers often hop as small polarons."}}, "run_times": {"this_property": ["r²SCAN+rVV10 single point with band energies, 2 runs (10 atoms, 3×3×3 k-mesh): 12 s (bands at 1 k-point) and 25 s (bands at 35 k-points) on 4 vCPUs (Intel Xeon).", "r²SCAN+rVV10 single point with band energies, 4 runs (10 atoms, 3×3×3 k-mesh): from 8 s (bands at 45 k-points) to 23 s (bands at 320 k-points) on 16 vCPUs (Intel Xeon), summing to 60 s.", "BoltzTraP2, band interpolation and Boltzmann transport (10 atoms, 7 bands, 292 irreducible k-points): 5 s on 4 vCPUs (AMD EPYC).", "Together these used 19 vCPU-minutes."]}}